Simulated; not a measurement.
{"formula": "Cs2LiFeH6", "space_group": "P-3m1", "property": "band gap", "method": {"name": "HSE06, without phonons or spin–orbit coupling", "program": "dft", "known_error": "In our tests on 44 magnetic insulators of 3d metals, HSE06 missed the measured gap, mostly an edge of absorption, by 0.7 eV on average, and was usually too wide."}, "notes": ["Whether the gap is direct is judged in the zone of the magnetic cell, which is twice as large as the crystal's primitive cell and folds its bands.", "HSE06 can open a false gap in a magnetic chalcogenide, pnictide or intermetallic compound of V, Cr, Fe, Co or Ni that is really a metal, or make a real gap far too wide: in one of our tests three times the measured one.", "Excitations within a partly filled d shell can absorb light far below this gap.", "The remaining notes are on the crystal's structure and ground state.", "r²SCAN can choose the wrong magnetic order, or give one to a crystal that really has none."], "caution": "The crystal's structure or ground state is in some doubt; see the notes after the results.", "values": {"band_gap_eV": 3.46, "gap_type": "indirect, but nearly direct", "least_direct_gap_eV": 3.47}, "structure": {"cell": {"a": 6.173, "c": 4.833}, "sites": [["Cs", "2d", "1/3", "2/3", 0.2396], ["Li", "1a", 0, 0, 0], ["Fe", "1b", 0, 0, 0.5], ["H", "6i", 0.1211, 0.8789, 0.6992]], "relaxed_in": "r²SCAN", "starting_structure": "a calculated one, made by putting other elements into a structure from the Materials Project or the Crystallography Open Database and relaxing it with the learned potential PET-OMat"}, "ground_state": {"method": "r²SCAN", "program": "dft", "energy_above_hull_meV_per_atom": 0, "band_gap_eV": 1.3, "magnetic_order": "antiferromagnetic"}, "notes_on_the_results": {"notes": ["The remaining notes are on the crystal's structure and ground state.", "In its magnetic order, a distortion strains the crystal by up to 0.3% and shifts atoms by up to 0.03 Å, which is averaged out in the structure that is given."]}, "run_times": {"this_property": ["HSE06 single point with band energies (20 atoms, 30 k-points, bands at 5 k-points, spin-polarised): 48 s on 16 vCPUs (AMD EPYC)."]}}